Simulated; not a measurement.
{"formula": "Sr2TiIrO6", "space_group": "Fm-3m", "property": "magnetic moments under pressure", "method": {"name": "r²SCAN, from cells of slightly less and more volume with the shape and atoms relaxed, at 0 K", "program": "The DFT code (and the DFT code for the ground state's spin–orbit coupling)", "known_error": "In our tests of r²SCAN on three strongly magnetic metals, the net moment's fall with pressure was within 12% of the measured one in two of them, but three times too small in YFe₂, and in 29 crystals whose d ln m/d ln V was 1 or more, another meta-GGA found no magnetic order in half, and typically differed by a factor of two in the rest."}, "notes": ["The values leave out spin–orbit coupling.", "The remaining notes are on the crystal's structure and ground state.", "Without a U, r²SCAN can turn an insulating oxide or halide with moments into a metal.", "The magnetic orders were compared without spin–orbit coupling, which is strong on Ir, and can change which is lowest.", "r²SCAN can give a metal moments that are too large, or that the real one lacks, and can choose the wrong order."], "caution": "The crystal's structure or ground state is in some doubt; see the notes after the results.", "values": {"log_moment_slope_with_log_volume": null, "hydrostatic_bulk_modulus_GPa": 196}, "structure": {"cell": {"a": 7.847}, "sites": [["Sr", "8c", 0.25, 0.25, 0.25], ["Ti", "4a", 0, 0, 0], ["Ir", "4b", 0.5, 0.5, 0.5], ["O", "24e", 0.2475, 0, 0]], "relaxed_in": "r²SCAN", "starting_structure": "a calculated one from the Alexandria database"}, "ground_state": {"method": "r²SCAN", "program": "The DFT code, and the DFT code for spin–orbit coupling, in r²SCAN's locally collinear form", "energy_above_hull_meV_per_atom": 0, "magnetic_order": "ferromagnetic"}, "notes_on_the_results": {"notes": ["With 2% less and more volume (steps of 0.02 in ln V), and the shape and atoms relaxed, in the same magnetic order, the pressure changes by +4.09 and −3.73 GPa, which is a bulk modulus of 196 GPa.", "The remaining notes are on the crystal's structure and ground state.", "The Ir ions lie on a symmetry axis and, by a rough count from the net moment, may have their d level partly filled. Uniform strains that split it led to no clearly lower state, but no run started from a Jahn–Teller distortion that alternates from ion to ion. So r²SCAN could have missed a gap that needs such a distortion, or an order of the orbitals or charges.", "Spin–orbit coupling takes the ground state's largest spin moment from 0.45 to 0.05 μB.", "The run with the coupling was started afresh, and also from larger moments. The starts ended within 0.1 meV per atom of each other, and the first is given.", "With spin–orbit coupling, Ir's spin density can point many ways within each atom, and r²SCAN has no unique form for that. The run with it takes the locally collinear form, which follows the spin's direction at each point. The gap and Ir's spin can depend strongly on that choice, and on the code. The projected form, which is the DFT code's default and takes only the spin along one axis, tends to give narrower gaps, and the multicollinear form wider ones. None is known to be the most accurate."]}, "run_times": {"this_property": ["r²SCAN relaxation in a fixed cell, 3 runs (10 atoms, 9×9×9 k-mesh, spin-polarised): from 7 s (1 step) to 11 s (3 steps) on 16 vCPUs, summing to 27 s."]}}